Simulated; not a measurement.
{"material": "amorphous La₀.₇B₀.₃O₁.₀₉N₀.₂₇ on 4H-SiC", "family": "amorphous insulators on GaN and silicon carbide", "design": {"channel": "4H-SiC", "host": "La", "guest": "B", "share": 0.3, "nitrogen": 0.2}, "what": "one periodic stack of amorphous La₀.₇B₀.₃O₁.₀₉N₀.₂₇ and 4H-SiC(0001), with two interfaces", "formula": "La28B12C120H24N12O54Si120", "method": "Quenched from the melt with the learned potential PET-MAD, and partly relaxed in r²SCAN with the channel's inner planes held. The barriers use this stack's line-up, HSE06 edges for the channel, and dielectric-dependent PBE0 edges for the vibrating glass. The channel is two mirrored halves, whose backs are capped with hydrogen and face each other across a gap.", "check_against_measurements": {"summary": "Barriers for holes were compared with 18 photoemission values from three groups, mostly of simple oxides on GaN. A change of insulator within one group's values was 0.63 eV off, against 1.03 eV for predicting no change, but among the metal oxides alone it was hardly better than predicting no change. Barriers for electrons failed the same check (1.6 eV off, no better than no change), and oxynitrides, the interface's own dipole and the other properties are unchecked.", "properties": {"barrier for holes": {"bar": "missed, with an error in a change of 0.63 eV, where 0.5 was allowed and predicting no change gives 1.03", "least_change_taken_as_resolved": "0.65 eV"}}, "failed": {"barrier for electrons": "an error in a change of 1.63 eV, against a bar of 0.50 and 1.60 for predicting no change"}}, "known_limit": "Against 12 measured cases on GaN and SiC, ten of this method's conduction edges were within about 0.8 eV, as often high as low. MgO's was about 3 eV too low, and that of an oxide of Al and Ti 1.5 eV too high. So a change in the barrier for electrons between insulators was no better than predicting none.", "caveats": ["By our own rule, a cell is partly crystallised if its cations' strongest Bragg peak is over half a perfect crystal's. Glassy ones have 0.15 to 0.4 of it, and some lie between.", "The hybrid's gaps of these glasses can miss those of real films by about 2 eV either way. Silica's is 9.9 eV against a measured 8.9 (Afanas'ev and Stesmans, 2000), and MgO's barriers on GaN are 2.3 eV for holes and 0.1 for electrons, against a measured 1.2 and 2.8 (Supardan and colleagues, 2019)."], "quench_ps": 13.8, "partly_crystallised": false, "strongest_bragg_peak_of_the_cations": 0.243, "barriers_ev": {"electrons": -0.52, "holes": 1.784}, "r2scan_gap_at_one_k_point_ev": 1.583, "largest_force_left_ev_angstrom": 0.475, "structure_from_learned_potential": {"lattice_angstrom": [[9.228, 5.328, 0.0], [-9.228, 5.328, 0.0], [0.0, 0.0, 46.299]], "sites_fractional": [["Si", 0.9959, 0.5055, 0.5928], ["Si", 0.1649, 0.8357, 0.5926], ["Si", 0.0084, 0.0078, 0.5932], ["Si", 0.1683, 0.3394, 0.5921], ["Si", 0.3313, 0.6769, 0.5926], ["Si", 0.3426, 0.1661, 0.5922], ["Si", 0.501, 0.4996, 0.592], ["Si", 0.663, 0.8301, 0.5918], ["Si", 0.5113, 0.0063, 0.5906], ["Si", 0.6667, 0.3356, 0.5921], ["Si", 0.8354, 0.6785, 0.5921], ["Si", 0.8308, 0.1638, 0.5936], ["C", 0.1635, 0.6687, 0.5786], ["C", 0.3374, 0.9984, 0.5786], ["C", 0.1741, 0.1727, 0.5794], ["C", 0.3351, 0.5072, 0.5796], ["C", 0.5011, 0.836, 0.5779], ["C", 0.501, 0.3346, 0.5777], ["C", 0.6652, 0.6668, 0.578], ["C", 0.8351, 0.9993, 0.5796], ["C", 0.672, 0.1718, 0.5777], ["C", 0.8317, 0.5059, 0.579], ["C", 0.0032, 0.8404, 0.5783], ["C", 0.9978, 0.3348, 0.5799], ["Si", 0.1659, 0.6669, 0.5378], ["Si", 0.334, 0.9995, 0.5377], ["Si", 0.168, 0.1677, 0.538], ["Si", 0.3336, 0.5014, 0.538], ["Si", 0.5, 0.8336, 0.5373], ["Si", 0.5, 0.3335, 0.5374], ["Si", 0.6664, 0.6664, 0.5374], ["Si", 0.8338, 0.9998, 0.5382], ["Si", 0.6678, 0.1677, 0.5373], ["Si", 0.8329, 0.5011, 0.538], ["Si", 0.0005, 0.8347, 0.5377], ["Si", 0.999, 0.3333, 0.5383], ["C", 0.1667, 0.5, 0.524], ["C", 0.3333, 0.8333, 0.524], ["C", 0.1667, 1.0, 0.524], ["C", 0.3333, 0.3333, 0.524], ["C", 0.5, 0.6667, 0.524], ["C", 0.5, 0.1667, 0.524], ["C", 0.6667, 0.5, 0.524], ["C", 0.8333, 0.8333, 0.524], ["C", 0.6667, 1.0, 0.524], ["C", 0.8333, 0.3333, 0.524], ["C", 0.0, 0.6667, 0.524], ["C", 0.0, 0.1667, 0.524], ["Si", 0.1667, 0.5, 0.4831], ["Si", 0.3333, 0.8333, 0.4831], ["Si", 0.1667, 1.0, 0.4831], ["Si", 0.3333, 0.3333, 0.4831], ["Si", 0.5, 0.6667, 0.4831], ["Si", 0.5, 0.1667, 0.4831], ["Si", 0.6667, 0.5, 0.4831], ["Si", 0.8333, 0.8333, 0.4831], ["Si", 0.6667, 1.0, 0.4831], ["Si", 0.8333, 0.3333, 0.4831], ["Si", 0.0, 0.6667, 0.4831], ["Si", 0.0, 0.1667, 0.4831], ["C", 0.1667, 0.6667, 0.4695], ["C", 0.3333, 0.0, 0.4695], ["C", 0.1667, 0.1667, 0.4695], ["C", 0.3333, 0.5, 0.4695], ["C", 0.5, 0.8333, 0.4695], ["C", 0.5, 0.3333, 0.4695], ["C", 0.6667, 0.6667, 0.4695], ["C", 0.8333, 0.0, 0.4695], ["C", 0.6667, 0.1667, 0.4695], ["C", 0.8333, 0.5, 0.4695], ["C", 0.0, 0.8333, 0.4695], ["C", 0.0, 0.3333, 0.4695], ["Si", 0.1667, 0.6667, 0.4287], ["Si", 0.3333, 0.0, 0.4287], ["Si", 0.1667, 0.1667, 0.4287], ["Si", 0.3333, 0.5, 0.4287], ["Si", 0.5, 0.8333, 0.4287], ["Si", 0.5, 0.3333, 0.4287], ["Si", 0.6667, 0.6667, 0.4287], ["Si", 0.8333, 0.0, 0.4287], ["Si", 0.6667, 0.1667, 0.4287], ["Si", 0.8333, 0.5, 0.4287], ["Si", 0.0, 0.8333, 0.4287], ["Si", 0.0, 0.3333, 0.4287], ["C", 1.0, 0.5, 0.4153], ["C", 0.1667, 0.8333, 0.4153], ["C", 0.0, 0.0, 0.4153], ["C", 0.1667, 0.3333, 0.4153], ["C", 0.3333, 0.6667, 0.4153], ["C", 0.3333, 0.1667, 0.4153], ["C", 0.5, 0.5, 0.4153], ["C", 0.6667, 0.8333, 0.4153], ["C", 0.5, 1.0, 0.4153], ["C", 0.6667, 0.3333, 0.4153], ["C", 0.8333, 0.6667, 0.4153], ["C", 0.8333, 0.1667, 0.4153], ["Si", 1.0, 0.5, 0.3744], ["Si", 0.1667, 0.8333, 0.3744], ["Si", 0.0, 0.0, 0.3744], ["Si", 0.1667, 0.3333, 0.3744], ["Si", 0.3333, 0.6667, 0.3744], ["Si", 0.3333, 0.1667, 0.3744], ["Si", 0.5, 0.5, 0.3744], ["Si", 0.6667, 0.8333, 0.3744], ["Si", 0.5, 1.0, 0.3744], ["Si", 0.6667, 0.3333, 0.3744], ["Si", 0.8333, 0.6667, 0.3744], ["Si", 0.8333, 0.1667, 0.3744], ["C", 0.1667, 0.6667, 0.3607], ["C", 0.3333, 0.0, 0.3607], ["C", 0.1667, 0.1667, 0.3607], ["C", 0.3333, 0.5, 0.3607], ["C", 0.5, 0.8333, 0.3607], ["C", 0.5, 0.3333, 0.3607], ["C", 0.6667, 0.6667, 0.3607], ["C", 0.8333, 0.0, 0.3607], ["C", 0.6667, 0.1667, 0.3607], ["C", 0.8333, 0.5, 0.3607], ["C", 0.0, 0.8333, 0.3607], ["C", 0.0, 0.3333, 0.3607], ["H", 0.1667, 0.6667, 0.3376], ["H", 0.3333, 0.0, 0.3376], ["H", 0.1667, 0.1667, 0.3376], ["H", 0.3333, 0.5, 0.3376], ["H", 0.5, 0.8333, 0.3376], ["H", 0.5, 0.3333, 0.3376], ["H", 0.6667, 0.6667, 0.3376], ["H", 0.8333, 0.0, 0.3376], ["H", 0.6667, 0.1667, 0.3376], ["H", 0.8333, 0.5, 0.3376], ["H", 0.0, 0.8333, 0.3376], ["H", 0.0, 0.3333, 0.3376], ["Si", 0.0019, 0.502, 0.9993], ["Si", 0.1684, 0.8389, 0.0006], ["Si", 0.9898, 0.9949, 0.0019], ["Si", 0.1612, 0.3282, 0.9991], ["Si", 0.3344, 0.67, 0.9992], ["Si", 0.3269, 0.1645, 0.9991], ["Si", 0.4971, 0.4996, 0.9979], ["Si", 0.6634, 0.8329, 0.0031], ["Si", 0.4966, 0.0025, 0.9992], ["Si", 0.6674, 0.3327, 0.9991], ["Si", 0.8366, 0.6653, 0.9997], ["Si", 0.8284, 0.1584, 0.0017], ["C", 0.1671, 0.6686, 0.0131], ["C", 0.3335, 0.0033, 0.0141], ["C", 0.1606, 0.163, 0.0134], ["C", 0.3298, 0.4984, 0.0123], ["C", 0.4976, 0.8353, 0.0138], ["C", 0.498, 0.3328, 0.012], ["C", 0.6658, 0.6645, 0.0128], ["C", 0.8289, 0.997, 0.0164], ["C", 0.6651, 0.1657, 0.0134], ["C", 0.8338, 0.4987, 0.0133], ["C", 0.9986, 0.8331, 0.014], ["C", 0.9962, 0.331, 0.0127], ["Si", 0.1668, 0.6669, 0.0541], ["Si", 0.3337, 0.0009, 0.0544], ["Si", 0.1659, 0.1662, 0.0543], ["Si", 0.3328, 0.4996, 0.0536], ["Si", 0.499, 0.8338, 0.0545], ["Si", 0.4996, 0.3334, 0.0535], ["Si", 0.6664, 0.6656, 0.0541], ["Si", 0.8328, 0.9997, 0.0559], ["Si", 0.6661, 0.1665, 0.0543], ["Si", 0.8335, 0.4997, 0.0541], ["Si", 0.9998, 0.8332, 0.0546], ["Si", 0.9995, 0.3333, 0.0541], ["C", 0.1667, 0.5, 0.0679], ["C", 0.3333, 0.8333, 0.0679], ["C", 0.1667, 1.0, 0.0679], ["C", 0.3333, 0.3333, 0.0679], ["C", 0.5, 0.6667, 0.0679], ["C", 0.5, 0.1667, 0.0679], ["C", 0.6667, 0.5, 0.0679], ["C", 0.8333, 0.8333, 0.0679], ["C", 0.6667, 1.0, 0.0679], ["C", 0.8333, 0.3333, 0.0679], ["C", 0.0, 0.6667, 0.0679], ["C", 0.0, 0.1667, 0.0679], ["Si", 0.1667, 0.5, 0.1088], ["Si", 0.3333, 0.8333, 0.1088], ["Si", 0.1667, 1.0, 0.1088], ["Si", 0.3333, 0.3333, 0.1088], ["Si", 0.5, 0.6667, 0.1088], ["Si", 0.5, 0.1667, 0.1088], ["Si", 0.6667, 0.5, 0.1088], ["Si", 0.8333, 0.8333, 0.1088], ["Si", 0.6667, 1.0, 0.1088], ["Si", 0.8333, 0.3333, 0.1088], ["Si", 0.0, 0.6667, 0.1088], ["Si", 0.0, 0.1667, 0.1088], ["C", 0.1667, 0.6667, 0.1224], ["C", 0.3333, 0.0, 0.1224], ["C", 0.1667, 0.1667, 0.1224], ["C", 0.3333, 0.5, 0.1224], ["C", 0.5, 0.8333, 0.1224], ["C", 0.5, 0.3333, 0.1224], ["C", 0.6667, 0.6667, 0.1224], ["C", 0.8333, 0.0, 0.1224], ["C", 0.6667, 0.1667, 0.1224], ["C", 0.8333, 0.5, 0.1224], ["C", 0.0, 0.8333, 0.1224], ["C", 0.0, 0.3333, 0.1224], ["Si", 0.1667, 0.6667, 0.1632], ["Si", 0.3333, 0.0, 0.1632], ["Si", 0.1667, 0.1667, 0.1632], ["Si", 0.3333, 0.5, 0.1632], ["Si", 0.5, 0.8333, 0.1632], ["Si", 0.5, 0.3333, 0.1632], ["Si", 0.6667, 0.6667, 0.1632], ["Si", 0.8333, 0.0, 0.1632], ["Si", 0.6667, 0.1667, 0.1632], ["Si", 0.8333, 0.5, 0.1632], ["Si", 0.0, 0.8333, 0.1632], ["Si", 0.0, 0.3333, 0.1632], ["C", 1.0, 0.5, 0.1766], ["C", 0.1667, 0.8333, 0.1766], ["C", 0.0, 0.0, 0.1766], ["C", 0.1667, 0.3333, 0.1766], ["C", 0.3333, 0.6667, 0.1766], ["C", 0.3333, 0.1667, 0.1766], ["C", 0.5, 0.5, 0.1766], ["C", 0.6667, 0.8333, 0.1766], ["C", 0.5, 1.0, 0.1766], ["C", 0.6667, 0.3333, 0.1766], ["C", 0.8333, 0.6667, 0.1766], ["C", 0.8333, 0.1667, 0.1766], ["Si", 1.0, 0.5, 0.2175], ["Si", 0.1667, 0.8333, 0.2175], ["Si", 0.0, 0.0, 0.2175], ["Si", 0.1667, 0.3333, 0.2175], ["Si", 0.3333, 0.6667, 0.2175], ["Si", 0.3333, 0.1667, 0.2175], ["Si", 0.5, 0.5, 0.2175], ["Si", 0.6667, 0.8333, 0.2175], ["Si", 0.5, 1.0, 0.2175], ["Si", 0.6667, 0.3333, 0.2175], ["Si", 0.8333, 0.6667, 0.2175], ["Si", 0.8333, 0.1667, 0.2175], ["C", 0.1667, 0.6667, 0.2312], ["C", 0.3333, 0.0, 0.2312], ["C", 0.1667, 0.1667, 0.2312], ["C", 0.3333, 0.5, 0.2312], ["C", 0.5, 0.8333, 0.2312], ["C", 0.5, 0.3333, 0.2312], ["C", 0.6667, 0.6667, 0.2312], ["C", 0.8333, 0.0, 0.2312], ["C", 0.6667, 0.1667, 0.2312], ["C", 0.8333, 0.5, 0.2312], ["C", 0.0, 0.8333, 0.2312], ["C", 0.0, 0.3333, 0.2312], ["H", 0.1667, 0.6667, 0.2543], ["H", 0.3333, 0.0, 0.2543], ["H", 0.1667, 0.1667, 0.2543], ["H", 0.3333, 0.5, 0.2543], ["H", 0.5, 0.8333, 0.2543], ["H", 0.5, 0.3333, 0.2543], ["H", 0.6667, 0.6667, 0.2543], ["H", 0.8333, 0.0, 0.2543], ["H", 0.6667, 0.1667, 0.2543], ["H", 0.8333, 0.5, 0.2543], ["H", 0.0, 0.8333, 0.2543], ["H", 0.0, 0.3333, 0.2543], ["N", 0.8539, 0.6382, 0.7486], ["O", 0.2615, 0.695, 0.9069], ["B", 0.8013, 0.5157, 0.7642], ["La", 0.809, 0.0935, 0.7196], ["O", 0.4995, 0.627, 0.9013], ["B", 0.2837, 0.021, 0.869], ["O", 0.3103, 0.1605, 0.964], ["O", 0.7963, 0.9602, 0.9254], ["N", 0.5199, 0.1594, 0.7683], ["O", 0.254, 0.1889, 0.7136], ["O", 0.8871, 0.4831, 0.8886], ["La", 0.3441, 0.2561, 0.7886], ["O", 0.3933, 0.4473, 0.8181], ["N", 0.8127, 0.1424, 0.6311], ["La", 0.504, 0.2617, 0.7192], ["O", 0.0119, 0.5068, 0.9638], ["O", 0.3309, 0.704, 0.6278], ["O", 0.5017, 0.4939, 0.6276], ["O", 0.6438, 0.8129, 0.6271], ["O", 0.5741, 0.2967, 0.8134], ["La", 0.081, 0.8669, 0.8065], ["B", 0.8114, 0.9831, 0.9557], ["O", 0.4615, 0.4246, 0.7483], ["B", 0.8734, 0.5922, 0.7177], ["La", 0.859, 0.3156, 0.9318], ["O", 0.3272, 0.3101, 0.9092], ["N", 0.1762, 0.9521, 0.8915], ["O", 0.7195, 0.5144, 0.8595], ["B", 0.2662, 0.4499, 0.8228], ["O", 0.8455, 0.9007, 0.7173], ["La", 0.6986, 0.6777, 0.9314], ["O", 0.9469, 0.9837, 0.9666], ["O", 0.3302, 0.9765, 0.7089], ["O", 0.4923, 0.0103, 0.964], ["O", 0.8371, 0.7078, 0.6269], ["La", 0.6471, 0.6898, 0.7363], ["La", 0.4043, 0.8985, 0.7464], ["O", 0.9835, 0.5117, 0.6281], ["O", 0.9919, 0.1645, 0.6869], ["La", 0.8546, 0.4294, 0.8343], ["La", 0.9499, 0.1618, 0.7951], ["O", 0.663, 0.4518, 0.9083], ["B", 0.5851, 0.8783, 0.7878], ["B", 0.6185, 0.2771, 0.7857], ["O", 0.2411, 0.4446, 0.6824], ["N", 0.65, 0.3268, 0.6289], ["La", 0.9905, 0.3532, 0.6582], ["La", 0.5363, 0.0712, 0.8338], ["La", 0.0703, 0.7115, 0.9303], ["La", 0.5068, 0.8805, 0.9264], ["La", 0.2894, 0.498, 0.9304], ["La", 0.4862, 0.2157, 0.9295], ["La", 0.4466, 0.6244, 0.6574], ["La", 0.0877, 0.939, 0.7272], ["B", 0.7609, 0.4885, 0.886], ["O", 0.6746, 0.3262, 0.964], ["La", 0.1092, 0.1241, 0.9274], ["N", 0.7695, 0.3989, 0.7791], ["B", 0.5091, 0.2609, 0.6412], ["O", 0.9891, 0.2914, 0.751], ["O", 0.6308, 0.6463, 0.6891], ["O", 0.4138, 0.1473, 0.8713], ["O", 0.9985, 0.2437, 0.9051], ["O", 0.1805, 0.8232, 0.766], ["O", 0.6784, 0.8546, 0.9673], ["N", 0.8001, 0.1816, 0.8326], ["N", 0.3688, 0.1591, 0.6292], ["O", 0.9729, 0.6944, 0.7005], ["O", 0.8522, 0.6657, 0.9647], ["B", 0.0215, 0.8882, 0.8859], ["O", 0.9235, 0.782, 0.9037], ["O", 0.1621, 0.8418, 0.6277], ["O", 0.2491, 0.4916, 0.8498], ["O", 0.097, 0.0446, 0.7722], ["O", 0.4978, 0.5097, 0.9625], ["O", 0.3492, 0.6846, 0.9641], ["O", 0.8204, 0.1208, 0.9661], ["O", 0.6531, 0.1322, 0.91], ["O", 0.4774, 0.8458, 0.8049], ["O", 0.5188, 0.9056, 0.87], ["La", 0.3435, 0.9235, 0.6569], ["O", 0.0277, 0.0266, 0.6287], ["La", 0.8, 0.0629, 0.8777], ["La", 0.0994, 0.5607, 0.7708], ["N", 0.6789, 0.9163, 0.7665], ["O", 0.0608, 0.6382, 0.8167], ["O", 0.1731, 0.8554, 0.9659], ["O", 0.2641, 0.941, 0.8423], ["La", 0.8313, 0.9218, 0.6588], ["B", 0.0602, 0.0604, 0.8473], ["B", 0.6732, 0.0658, 0.6454], ["O", 0.1658, 0.3481, 0.6278], ["O", 0.7787, 0.4515, 0.7096], ["O", 0.165, 0.4104, 0.8005], ["N", 0.1378, 0.1436, 0.8263], ["La", 0.4596, 0.4326, 0.8691], ["O", 0.4994, 0.2949, 0.6706], ["La", 0.2233, 0.3805, 0.728], ["O", 0.5431, 0.014, 0.6269], ["La", 0.2254, 0.2159, 0.66], ["La", 0.7496, 0.5292, 0.6591], ["La", 0.2883, 0.7213, 0.8593], ["N", 0.6557, 0.0256, 0.6758], ["N", 0.9668, 0.9538, 0.865], ["O", 0.3081, 0.6406, 0.7451], ["O", 0.1489, 0.3136, 0.9639]]}, "structure_after_r2scan": {"lattice_angstrom": [[9.228, 5.328, 0.0], [-9.228, 5.328, 0.0], [0.0, 0.0, 46.299]], "sites_fractional": [["Si", 0.9952, 0.5034, 0.5928], ["Si", 0.1634, 0.8339, 0.5919], ["Si", 0.0053, 0.0051, 0.5928], ["Si", 0.1667, 0.3388, 0.5924], ["Si", 0.3309, 0.6753, 0.5922], ["Si", 0.3408, 0.165, 0.5921], ["Si", 0.501, 0.4987, 0.591], ["Si", 0.6619, 0.8287, 0.5917], ["Si", 0.51, 0.0049, 0.5904], ["Si", 0.6654, 0.3343, 0.5918], ["Si", 0.8346, 0.6769, 0.5914], ["Si", 0.8298, 0.1631, 0.5933], ["C", 0.1628, 0.6671, 0.5785], ["C", 0.3363, 0.9975, 0.5786], ["C", 0.1719, 0.1714, 0.5796], ["C", 0.3342, 0.5058, 0.5795], ["C", 0.5005, 0.8353, 0.5778], ["C", 0.4998, 0.3332, 0.5773], ["C", 0.665, 0.6665, 0.5776], ["C", 0.8335, 0.9984, 0.5795], ["C", 0.6706, 0.1708, 0.5776], ["C", 0.8315, 0.5048, 0.5789], ["C", 0.0022, 0.8392, 0.5779], ["C", 0.9971, 0.3339, 0.5797], ["Si", 0.1657, 0.6664, 0.5377], ["Si", 0.3339, 0.9993, 0.5376], ["Si", 0.1678, 0.1675, 0.5381], ["Si", 0.3334, 0.5012, 0.538], ["Si", 0.4999, 0.8334, 0.5373], ["Si", 0.4998, 0.3332, 0.5372], ["Si", 0.6664, 0.6665, 0.5373], ["Si", 0.8334, 0.9995, 0.5381], ["Si", 0.6676, 0.1675, 0.5373], ["Si", 0.8327, 0.5008, 0.5379], ["Si", 0.0003, 0.8344, 0.5375], ["Si", 0.9989, 0.333, 0.5382], ["C", 0.1667, 0.5, 0.524], ["C", 0.3333, 0.8333, 0.524], ["C", 0.1667, 1.0, 0.524], ["C", 0.3333, 0.3333, 0.524], ["C", 0.5, 0.6667, 0.524], ["C", 0.5, 0.1667, 0.524], ["C", 0.6667, 0.5, 0.524], ["C", 0.8333, 0.8333, 0.524], ["C", 0.6667, 1.0, 0.524], ["C", 0.8333, 0.3333, 0.524], ["C", 0.0, 0.6667, 0.524], ["C", 0.0, 0.1667, 0.524], ["Si", 0.1667, 0.5, 0.4831], ["Si", 0.3333, 0.8333, 0.4831], ["Si", 0.1667, 1.0, 0.4831], ["Si", 0.3333, 0.3333, 0.4831], ["Si", 0.5, 0.6667, 0.4831], ["Si", 0.5, 0.1667, 0.4831], ["Si", 0.6667, 0.5, 0.4831], ["Si", 0.8333, 0.8333, 0.4831], ["Si", 0.6667, 1.0, 0.4831], ["Si", 0.8333, 0.3333, 0.4831], ["Si", 0.0, 0.6667, 0.4831], ["Si", 0.0, 0.1667, 0.4831], ["C", 0.1667, 0.6667, 0.4695], ["C", 0.3333, 0.0, 0.4695], ["C", 0.1667, 0.1667, 0.4695], ["C", 0.3333, 0.5, 0.4695], ["C", 0.5, 0.8333, 0.4695], ["C", 0.5, 0.3333, 0.4695], ["C", 0.6667, 0.6667, 0.4695], ["C", 0.8333, 0.0, 0.4695], ["C", 0.6667, 0.1667, 0.4695], ["C", 0.8333, 0.5, 0.4695], ["C", 0.0, 0.8333, 0.4695], ["C", 0.0, 0.3333, 0.4695], ["Si", 0.1667, 0.6667, 0.4287], ["Si", 0.3333, 0.0, 0.4287], ["Si", 0.1667, 0.1667, 0.4287], ["Si", 0.3333, 0.5, 0.4287], ["Si", 0.5, 0.8333, 0.4287], ["Si", 0.5, 0.3333, 0.4287], ["Si", 0.6667, 0.6667, 0.4287], ["Si", 0.8333, 0.0, 0.4287], ["Si", 0.6667, 0.1667, 0.4287], ["Si", 0.8333, 0.5, 0.4287], ["Si", 0.0, 0.8333, 0.4287], ["Si", 0.0, 0.3333, 0.4287], ["C", 1.0, 0.5, 0.4153], ["C", 0.1667, 0.8333, 0.4153], ["C", 0.0, 0.0, 0.4153], ["C", 0.1667, 0.3333, 0.4153], ["C", 0.3333, 0.6667, 0.4153], ["C", 0.3333, 0.1667, 0.4153], ["C", 0.5, 0.5, 0.4153], ["C", 0.6667, 0.8333, 0.4153], ["C", 0.5, 1.0, 0.4153], ["C", 0.6667, 0.3333, 0.4153], ["C", 0.8333, 0.6667, 0.4153], ["C", 0.8333, 0.1667, 0.4153], ["Si", 1.0, 0.5, 0.3744], ["Si", 0.1667, 0.8333, 0.3744], ["Si", 0.0, 0.0, 0.3744], ["Si", 0.1667, 0.3333, 0.3744], ["Si", 0.3333, 0.6667, 0.3744], ["Si", 0.3333, 0.1667, 0.3744], ["Si", 0.5, 0.5, 0.3744], ["Si", 0.6667, 0.8333, 0.3744], ["Si", 0.5, 1.0, 0.3744], ["Si", 0.6667, 0.3333, 0.3744], ["Si", 0.8333, 0.6667, 0.3744], ["Si", 0.8333, 0.1667, 0.3744], ["C", 0.1667, 0.6667, 0.3607], ["C", 0.3333, 0.0, 0.3607], ["C", 0.1667, 0.1667, 0.3607], ["C", 0.3333, 0.5, 0.3607], ["C", 0.5, 0.8333, 0.3607], ["C", 0.5, 0.3333, 0.3607], ["C", 0.6667, 0.6667, 0.3607], ["C", 0.8333, 0.0, 0.3607], ["C", 0.6667, 0.1667, 0.3607], ["C", 0.8333, 0.5, 0.3607], ["C", 0.0, 0.8333, 0.3607], ["C", 0.0, 0.3333, 0.3607], ["H", 0.1667, 0.6667, 0.3376], ["H", 0.3333, 0.0, 0.3376], ["H", 0.1667, 0.1667, 0.3376], ["H", 0.3333, 0.5, 0.3376], ["H", 0.5, 0.8333, 0.3376], ["H", 0.5, 0.3333, 0.3376], ["H", 0.6667, 0.6667, 0.3376], ["H", 0.8333, 0.0, 0.3376], ["H", 0.6667, 0.1667, 0.3376], ["H", 0.8333, 0.5, 0.3376], ["H", 0.0, 0.8333, 0.3376], ["H", 0.0, 0.3333, 0.3376], ["Si", 0.0023, 0.5018, 0.9982], ["Si", 0.1667, 0.8367, 0.9997], ["Si", 0.9897, 0.9937, 0.0024], ["Si", 0.1608, 0.3276, 0.9989], ["Si", 0.3352, 0.6698, 0.9987], ["Si", 0.3272, 0.1633, 0.9998], ["Si", 0.4981, 0.4986, 0.9976], ["Si", 0.6629, 0.8308, 0.0032], ["Si", 0.4968, 0.0029, 0.9997], ["Si", 0.6712, 0.3332, 0.9993], ["Si", 0.8357, 0.6651, 0.9989], ["Si", 0.8275, 0.1568, 0.0021], ["C", 0.1674, 0.6678, 0.0124], ["C", 0.3316, 0.0007, 0.0139], ["C", 0.1607, 0.1628, 0.0134], ["C", 0.3305, 0.4979, 0.0118], ["C", 0.4979, 0.8349, 0.0136], ["C", 0.4996, 0.3321, 0.0117], ["C", 0.6654, 0.6633, 0.0128], ["C", 0.8284, 0.9955, 0.0166], ["C", 0.6654, 0.1653, 0.0137], ["C", 0.8355, 0.5001, 0.0129], ["C", 0.9982, 0.8317, 0.0137], ["C", 0.9959, 0.3305, 0.0123], ["Si", 0.1667, 0.6668, 0.0537], ["Si", 0.3331, 0.0001, 0.0544], ["Si", 0.1657, 0.166, 0.0543], ["Si", 0.3328, 0.4995, 0.0535], ["Si", 0.499, 0.8337, 0.0545], ["Si", 0.5001, 0.3334, 0.0535], ["Si", 0.6664, 0.6652, 0.0541], ["Si", 0.8325, 0.9993, 0.056], ["Si", 0.6662, 0.1664, 0.0545], ["Si", 0.834, 0.5001, 0.0539], ["Si", 0.9997, 0.8327, 0.0544], ["Si", 0.9992, 0.3333, 0.0539], ["C", 0.1667, 0.5, 0.0679], ["C", 0.3333, 0.8333, 0.0679], ["C", 0.1667, 1.0, 0.0679], ["C", 0.3333, 0.3333, 0.0679], ["C", 0.5, 0.6667, 0.0679], ["C", 0.5, 0.1667, 0.0679], ["C", 0.6667, 0.5, 0.0679], ["C", 0.8333, 0.8333, 0.0679], ["C", 0.6667, 1.0, 0.0679], ["C", 0.8333, 0.3333, 0.0679], ["C", 0.0, 0.6667, 0.0679], ["C", 0.0, 0.1667, 0.0679], ["Si", 0.1667, 0.5, 0.1088], ["Si", 0.3333, 0.8333, 0.1088], ["Si", 0.1667, 1.0, 0.1088], ["Si", 0.3333, 0.3333, 0.1088], ["Si", 0.5, 0.6667, 0.1088], ["Si", 0.5, 0.1667, 0.1088], ["Si", 0.6667, 0.5, 0.1088], ["Si", 0.8333, 0.8333, 0.1088], ["Si", 0.6667, 1.0, 0.1088], ["Si", 0.8333, 0.3333, 0.1088], ["Si", 0.0, 0.6667, 0.1088], ["Si", 0.0, 0.1667, 0.1088], ["C", 0.1667, 0.6667, 0.1224], ["C", 0.3333, 0.0, 0.1224], ["C", 0.1667, 0.1667, 0.1224], ["C", 0.3333, 0.5, 0.1224], ["C", 0.5, 0.8333, 0.1224], ["C", 0.5, 0.3333, 0.1224], ["C", 0.6667, 0.6667, 0.1224], ["C", 0.8333, 0.0, 0.1224], ["C", 0.6667, 0.1667, 0.1224], ["C", 0.8333, 0.5, 0.1224], ["C", 0.0, 0.8333, 0.1224], ["C", 0.0, 0.3333, 0.1224], ["Si", 0.1667, 0.6667, 0.1632], ["Si", 0.3333, 0.0, 0.1632], ["Si", 0.1667, 0.1667, 0.1632], ["Si", 0.3333, 0.5, 0.1632], ["Si", 0.5, 0.8333, 0.1632], ["Si", 0.5, 0.3333, 0.1632], ["Si", 0.6667, 0.6667, 0.1632], ["Si", 0.8333, 0.0, 0.1632], ["Si", 0.6667, 0.1667, 0.1632], ["Si", 0.8333, 0.5, 0.1632], ["Si", 0.0, 0.8333, 0.1632], ["Si", 0.0, 0.3333, 0.1632], ["C", 1.0, 0.5, 0.1766], ["C", 0.1667, 0.8333, 0.1766], ["C", 0.0, 0.0, 0.1766], ["C", 0.1667, 0.3333, 0.1766], ["C", 0.3333, 0.6667, 0.1766], ["C", 0.3333, 0.1667, 0.1766], ["C", 0.5, 0.5, 0.1766], ["C", 0.6667, 0.8333, 0.1766], ["C", 0.5, 1.0, 0.1766], ["C", 0.6667, 0.3333, 0.1766], ["C", 0.8333, 0.6667, 0.1766], ["C", 0.8333, 0.1667, 0.1766], ["Si", 1.0, 0.5, 0.2175], ["Si", 0.1667, 0.8333, 0.2175], ["Si", 0.0, 0.0, 0.2175], ["Si", 0.1667, 0.3333, 0.2175], ["Si", 0.3333, 0.6667, 0.2175], ["Si", 0.3333, 0.1667, 0.2175], ["Si", 0.5, 0.5, 0.2175], ["Si", 0.6667, 0.8333, 0.2175], ["Si", 0.5, 1.0, 0.2175], ["Si", 0.6667, 0.3333, 0.2175], ["Si", 0.8333, 0.6667, 0.2175], ["Si", 0.8333, 0.1667, 0.2175], ["C", 0.1667, 0.6667, 0.2312], ["C", 0.3333, 0.0, 0.2312], ["C", 0.1667, 0.1667, 0.2312], ["C", 0.3333, 0.5, 0.2312], ["C", 0.5, 0.8333, 0.2312], ["C", 0.5, 0.3333, 0.2312], ["C", 0.6667, 0.6667, 0.2312], ["C", 0.8333, 0.0, 0.2312], ["C", 0.6667, 0.1667, 0.2312], ["C", 0.8333, 0.5, 0.2312], ["C", 0.0, 0.8333, 0.2312], ["C", 0.0, 0.3333, 0.2312], ["H", 0.1667, 0.6667, 0.2543], ["H", 0.3333, 0.0, 0.2543], ["H", 0.1667, 0.1667, 0.2543], ["H", 0.3333, 0.5, 0.2543], ["H", 0.5, 0.8333, 0.2543], ["H", 0.5, 0.3333, 0.2543], ["H", 0.6667, 0.6667, 0.2543], ["H", 0.8333, 0.0, 0.2543], ["H", 0.6667, 0.1667, 0.2543], ["H", 0.8333, 0.5, 0.2543], ["H", 0.0, 0.8333, 0.2543], ["H", 0.0, 0.3333, 0.2543], ["N", 0.8468, 0.5837, 0.7449], ["O", 0.2749, 0.7027, 0.9052], ["B", 0.8017, 0.4731, 0.7635], ["La", 0.8033, 0.0927, 0.7208], ["O", 0.4846, 0.607, 0.8952], ["B", 0.2965, 0.0044, 0.8743], ["O", 0.3113, 0.1583, 0.9647], ["O", 0.7955, 0.9581, 0.9258], ["N", 0.5608, 0.1422, 0.7587], ["O", 0.2452, 0.1618, 0.7121], ["O", 0.8915, 0.4797, 0.8912], ["La", 0.3725, 0.2691, 0.788], ["O", 0.4086, 0.4657, 0.8169], ["N", 0.8103, 0.1424, 0.6309], ["La", 0.4965, 0.2316, 0.7159], ["O", 0.0137, 0.5065, 0.9624], ["O", 0.3311, 0.7008, 0.6277], ["O", 0.504, 0.492, 0.6266], ["O", 0.6424, 0.8117, 0.627], ["O", 0.5568, 0.2331, 0.8076], ["La", 0.1375, 0.8679, 0.8101], ["B", 0.812, 0.9783, 0.9564], ["O", 0.4674, 0.4078, 0.7454], ["B", 0.89, 0.5656, 0.7145], ["La", 0.8701, 0.3012, 0.9314], ["O", 0.329, 0.3037, 0.9109], ["N", 0.1747, 0.9453, 0.8935], ["O", 0.7066, 0.4365, 0.8566], ["B", 0.267, 0.4351, 0.8219], ["O", 0.8585, 0.8994, 0.72], ["La", 0.6959, 0.6713, 0.9297], ["O", 0.9459, 0.9811, 0.967], ["O", 0.3316, 0.957, 0.7084], ["O", 0.4949, 0.0167, 0.9644], ["O", 0.8363, 0.7046, 0.6263], ["La", 0.6662, 0.6817, 0.7354], ["La", 0.4145, 0.8777, 0.7452], ["O", 0.9801, 0.5051, 0.6281], ["O", 0.9849, 0.1592, 0.6869], ["La", 0.9078, 0.4201, 0.8384], ["La", 0.9623, 0.1382, 0.7946], ["O", 0.6609, 0.4543, 0.9056], ["B", 0.5963, 0.8827, 0.791], ["B", 0.6323, 0.2389, 0.7818], ["O", 0.2423, 0.437, 0.6833], ["N", 0.6477, 0.3262, 0.6286], ["La", 0.9748, 0.3477, 0.6601], ["La", 0.5735, 0.0928, 0.8465], ["La", 0.0707, 0.7082, 0.9281], ["La", 0.5215, 0.8931, 0.9279], ["La", 0.2934, 0.4962, 0.9305], ["La", 0.499, 0.2252, 0.9321], ["La", 0.4416, 0.6107, 0.6563], ["La", 0.0938, 0.9214, 0.7291], ["B", 0.7555, 0.4598, 0.8848], ["O", 0.6884, 0.3297, 0.9641], ["La", 0.1212, 0.1136, 0.9303], ["N", 0.7841, 0.3714, 0.7821], ["B", 0.5068, 0.2631, 0.6409], ["O", 0.9925, 0.2691, 0.7516], ["O", 0.6404, 0.6562, 0.6879], ["O", 0.4193, 0.1388, 0.8779], ["O", 0.0115, 0.2318, 0.9046], ["O", 0.1897, 0.8073, 0.7654], ["O", 0.6786, 0.8492, 0.9671], ["N", 0.8323, 0.1716, 0.8347], ["N", 0.3674, 0.1598, 0.6291], ["O", 0.9753, 0.6891, 0.6996], ["O", 0.8466, 0.6671, 0.9636], ["B", 0.0292, 0.8837, 0.8826], ["O", 0.9154, 0.789, 0.8994], ["O", 0.1588, 0.8382, 0.6271], ["O", 0.2329, 0.4608, 0.8489], ["O", 0.1161, 0.0366, 0.7765], ["O", 0.5013, 0.5075, 0.9619], ["O", 0.354, 0.685, 0.9634], ["O", 0.816, 0.114, 0.9664], ["O", 0.6549, 0.1416, 0.9087], ["O", 0.5005, 0.8668, 0.81], ["O", 0.5767, 0.9051, 0.8734], ["La", 0.337, 0.9085, 0.6559], ["O", 0.0197, 0.0203, 0.6286], ["La", 0.8383, 0.038, 0.8766], ["La", 0.0986, 0.5436, 0.7699], ["N", 0.6753, 0.8974, 0.7679], ["O", 0.083, 0.6297, 0.8161], ["O", 0.1666, 0.8496, 0.9647], ["O", 0.3029, 0.9221, 0.8505], ["La", 0.8248, 0.919, 0.6596], ["B", 0.1145, 0.0693, 0.8459], ["B", 0.6715, 0.0674, 0.6451], ["O", 0.1637, 0.3486, 0.6281], ["O", 0.8292, 0.4289, 0.7022], ["O", 0.1686, 0.3869, 0.799], ["N", 0.2185, 0.1743, 0.8317], ["La", 0.4428, 0.3934, 0.8682], ["O", 0.4995, 0.3052, 0.6699], ["La", 0.2248, 0.3621, 0.7275], ["O", 0.5408, 0.0132, 0.6269], ["La", 0.2145, 0.2074, 0.6588], ["La", 0.7542, 0.5298, 0.658], ["La", 0.3581, 0.7095, 0.8603], ["N", 0.657, 0.0301, 0.6758], ["N", 0.0009, 0.9408, 0.8552], ["O", 0.3013, 0.6176, 0.7443], ["O", 0.1474, 0.3124, 0.9635]]}, "definitions": "The barrier for holes is the channel's valence edge less the insulator's, and that for electrons is the insulator's conduction edge less the channel's. By our own rule, the glass's valence edge passes over one filled level for every 20 anions, which in oxides usually puts it 0.2 to 0.7 eV under the highest, and with nitrogen can put it further. Its conduction edge passes over up to as many empty levels that are spread over fewer than ten atoms.", "run_times": ["r²SCAN and HSE06 on the channel's crystal (8 atoms): 8 s on 16 vCPUs (Intel Xeon).", "melt, quench and vibrations of the glass with PET-MAD, 6 runs (104 atoms): 1,012 to 1,452 s each on 4 vCPUs (Intel Xeon).", "r²SCAN relaxation of the glass in the DFT code, 6 runs (104 atoms): 184 to 1,135 s each on 16 vCPUs (AMD EPYC, Intel Xeon).", "levels of the glass in the DFT code, once with HSE06 and twice with dielectric-dependent PBE0, 6 runs (104 atoms): 271 to 829 s each on 16 vCPUs (AMD EPYC, Intel Xeon).", "melt and quench of the insulator on the channel with PET-MAD, 10 runs (274 atoms): 1,111 to 4,411 s each on 16 vCPUs (AMD EPYC).", "r²SCAN relaxation of the stack in the DFT code, 10 runs (370 atoms): 212 to 639 s each on 16 vCPUs (AMD EPYC, Intel Xeon)."]}